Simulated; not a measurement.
{"formula": "VPd9In2", "space_group": "P4/mmm", "property": "Bader charges", "method": {"name": "r²SCAN, with Bader's analysis of the density", "program": "our DFT code", "known_error": "In our tests on over 100 crystals, our DFT code's and VASP's mean charges of an element differed by 0.01 e in the median, and by about 0.3 e at most, in perchlorates, where our DFT code's match a calculation with all the electrons."}, "notes": ["Sites are numbered by element in the order of the structure's list, and are given only where an element's atoms differ by 0.05 e or more.", "A Bader charge is not an oxidation state: in a salt it's usually smaller, and in an alloy it also counts how the atoms share the space.", "Our own script averages the atoms' charges, and gives any maximum of the density on a bond between two like atoms of a non-metal or metalloid to those atoms.", "Electrons between the atoms, as in an electride, count as an atom's unless the density has a maximum there.", "The remaining notes are on the crystal's structure and ground state.", "r²SCAN can give a metal moments that are too large, or that the real one lacks, and can choose the wrong order."], "values": {"mean_charges_e": {"V": 1.31, "Pd": -0.33, "In": 0.83}, "charges_of_unlike_sites_e": {"Pd1": -0.35, "Pd2": -0.29, "Pd3": -0.31, "Pd4": -0.36}, "mean_basin_volumes_Å3": {"V": 10.1, "Pd": 16.3, "In": 14.6}}, "structure": {"cell": {"a": 3.94, "c": 11.959}, "sites": [["V", "1a", 0, 0, 0], ["Pd", "1c", 0.5, 0.5, 0], ["Pd", "2e", 0, 0.5, 0.5], ["Pd", "2h", 0.5, 0.5, 0.3275], ["Pd", "4i", 0, 0.5, 0.156], ["In", "2g", 0, 0, 0.3316]], "relaxed_in": "r²SCAN", "starting_structure": "a calculated one from the Alexandria database"}, "ground_state": {"method": "r²SCAN", "program": "our DFT code", "energy_above_hull_meV_per_atom": 8, "magnetic_order": "antiferromagnetic"}, "run_times": {"this_property": ["Our DFT code, r²SCAN single point with Bader charges (24 atoms, 243 k-points, spin-polarised): 2.2 min on 16 vCPUs (AMD EPYC)."]}}